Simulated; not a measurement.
{"property": "core-level binding energies and their shifts (XPS)", "surface": "bare monoclinic ZrO₂(-111)", "species": "GaMe3 (trimethylgallium), adsorbed whole. Its Ga is bonded to 1 O of the surface; 1 of its C is bonded to 1 Zr of the surface.", "structure_from": "r²SCAN+rVV10 in our DFT code relaxed it, after a search with a learned potential. It's the lowest structure found in which the adsorbate stays whole, and its reactions, which may lead lower, weren't searched for. In that functional it lies at -1.57 eV from the clean slab and the free adsorbate.", "series": ["Core levels after adsorption of compounds of Ga on bare monoclinic ZrO₂(-111), changing the ligands", "Core levels after adsorption of the compounds MMe3 on bare monoclinic ZrO₂(-111), changing the central atom M", "Core levels after adsorption of GaMe3 on bare oxides, changing the oxide", "Core levels after adsorption of GaMe3 on monoclinic ZrO₂(-111), changing how the surface is ended"], "slab": "The slab was cut from the bulk crystal, with 3 trilayers, of which the lowest is held. Its back is bare and relaxed. Here its cell has 72 O, 36 Zr, Ga, 3 C and 9 H in all, on 1.33 nm², which makes 0.75 of the added species per nm².", "definition": "A binding energy is the energy that takes one electron out of that atom's core shell, with the other electrons relaxed and the nuclei held, as in the main line of an X-ray photoelectron spectrum (XPS). It counts from the clean face's vacuum level, with the substrate's own lines held where they are on the clean face, as spectra are aligned in practice. A measured spectrum counts from the sample's Fermi level, and so lies several eV lower, so it's the distances between the lines here, the substrate's included, that compare with one. A shift is this line less the other, so that a positive one is a higher binding energy. Its initial-state part is the change in the depth of the shell's Kohn–Sham level without a hole, and its final-state part is the rest, which is negative where the hole is better screened. Satellites, multiplets and vibrations are left out.", "method": "Plane-wave PAW DFT in VASP 6.6.1, in r²SCAN, HSE06 and PBEsol, all on that one structure, with a cutoff of 450 eV, real-space projectors, Gaussian smearing of 0.05 eV, the Γ point, and the Coulomb kernel cut off across the vacuum. The PAW files are O, Zr_sv, Ga_d, C and H. Each energy is the difference of two self-consistent total energies, with and without the hole (ΔSCF). The hole is spherical and has no spin, and the rest of the core is frozen. The runs have no spin. The electron leaves the slab. Our own classical correction turns the thin slab, with a hole in every cell, into a thick solid with one hole. It treats the hole as a charge in a layered dielectric (after Komsa and Pasquarello, Phys. Rev. Lett. 110, 095505, 2013), whose permittivity is the slab's own answer to a field in r²SCAN. With a hole the bands' fillings are held, with few or no empty bands, so VASP's warnings of too few bands and of their order are expected. The energy is minimised until a step gains under 3 meV, or for at most 16 steps (twice, if those still gain over 30), in PBEsol from the ground state's orbitals, and then in each other functional from the last one's. That aims at the state which grows out of the ground state, though where the hole pulls an empty level down, electrons can drift into it. Charges are Bader's, from critic2, and count the hole's own. They're only a rough guide to a shift, since a hole makes its atom's basin swell, and the border between two atoms of one element moves easily. So a species' gain of Bader electrons overstates what the hole draws from the slab, most of all where its atom is bonded to the surface. A bond here is a distance within about 0.4 Å of the sum of two covalent radii.", "scale": "The calculation gives only differences, so each functional is made to match one measured line of each element, which no shift depends on: Ga 2p3/2 at 1116.4 eV from the Fermi level in gallium (as given by the X-Ray Data Booklet), with HSE06 made to match r²SCAN on GaMe3 gas instead; C 1s at 290.84 eV in CH4 gas (as given by Wang and Chong, 2025); Zr 3d5/2 at 178.8 eV from the Fermi level in zirconium (as given by the X-Ray Data Booklet), with HSE06 made to match r²SCAN on ZrCl4 gas instead; O 1s at 539.9 eV in H2O gas (as given by Ozaki et al., 2016). ", "known_errors": "Our lab check was on OH, water and small molecules on oxides, half of them on TiO₂. r²SCAN missed 14 measured shifts between two lines of one element in one sample by 0.30 eV on average, or 11% of their mean size (HSE06 by 0.31 eV and PBEsol by 0.29 eV), and by 1.1 at most, and had the right sign in 14 of the 14 of 0.2 eV or more. It missed 4 distances between lines of unlike elements by 0.34 eV on average, or 0.16% (HSE06 by 0.26 eV and PBEsol by 0.53 eV), and by 0.5 at most. That met our own marks. It had no case like this one, with such a species on this sort of substrate, so these values' errors may be larger. A transition metal's own line in a compound is less sure: r²SCAN missed 6 measured shifts of Ti, Cr, Fe and Co between gases by 0.45 eV on average, or 18% (HSE06 by 0.30 eV). The scale of Ga and Zr is set in a metallic crystal, and carries over to other materials less well. On such scales r²SCAN's binding energies of gases were off from measurements by -0.1 to +0.1 eV for Sn, -1.2 to -0.3 eV for Ti, -1.1 to -0.3 eV for Cr, +0.3 to +0.4 eV for Fe and +0.2 to +0.9 eV for Co (at most 0.3%), and no other element was tested. A distance between such a line and another element's has that error too, and shifts between like compounds should be surer. On the molecules by which we chose the PAW files, r²SCAN's shifts differed on average from those of all-electron PySCF, whose whole core relaxes, by 0.04 eV for Ga (2%; 4 molecules; 0.29 eV in the final-state part alone), 0.05 eV for C (1%; 10 molecules; 0.03 eV in the final-state part alone), 0.05 eV for Zr (2%; 4 molecules; 0.05 eV in the final-state part alone) and 0.03 eV for O (2%; 8 molecules; 0.05 eV in the final-state part alone). In tests on a few insulators and semiconductors, a line moved by 0.03 eV on average and 0.16 at most with the holes twice as far apart, at the same coverage (21 holes, in PBEsol); by 0.03 eV on average and 0.10 at most with a thicker slab (9 holes, in PBEsol); by 0.01 eV on average and 0.08 at most with a finer k-mesh (15 holes, in PBEsol); by 0.03 eV on average and 0.13 at most with a cutoff of 600 eV and exact projectors (9 holes, in r²SCAN). Between our thin slabs of one compound, the distance of the substrate's own lines from each other varies by up to about 0.4 eV (0.7 in SrTiO₃). No shift of a surface species from a free molecule was checked against measurements, and such a one also has the error of the face's vacuum level. The lines are for this coverage, and include the field of the species in the other cells. In three PBEsol tests outside metals, a quarter of the coverage moved a line by 0.14 to 0.37 eV, or 14 to 27% of the species' change to the vacuum level. A line also depends on its structure: bonds 0.02 Å shorter moved one molecule's Hf 4f by 0.22 eV.", "substrate": {"about": "Its own lines are of a hole on one atom near the clean slab's middle, which is only 4 Å under its outermost atoms, moved by their initial-state shifts to the mean of that element's atoms there.", "binding_energy_eV": {"Zr 3d5/2": {"r²SCAN": 186.73, "HSE06": 186.76, "PBEsol": 186.43}, "O 1s": {"r²SCAN": 535.15, "HSE06": 535.18, "PBEsol": 535.34}}, "standard_deviation_of_those_atoms'_levels_in_r²SCAN_eV": {"Zr": 0.09, "O": 0.29}, "electronic_permittivity_in_the_slab's_middle_in_r²SCAN": 4.9, "change_of_the_vacuum_level_from_the_clean_face's_in_r²SCAN_eV": -0.1}, "lines": [{"line": "Ga 2p3/2", "atom": "Ga1", "which_is": "Ga in GaMe3, bonded to 3 C, and to O of the surface", "atoms_like_it_with_itself": 1, "bond_lengths_ang": {"C": [1.98, 2.0, 2.01], "surface O": [2.01]}, "height_over_the_clean_face's_outermost_heavy_atom_ang": 1.4, "binding_energy_eV": {"r²SCAN": 1121.54, "HSE06": 1121.57, "PBEsol": 1121.43}, "shifts": [{"from": "free GaMe3's Ga bonded to 3 C", "eV": {"r²SCAN": -1.61, "HSE06": -1.59, "PBEsol": -1.64}, "initial-state_part_in_r²SCAN_eV": -0.22, "final-state_part_in_r²SCAN_eV": -1.39}], "in_r²SCAN": {"bader_charge_without_and_with_the_hole_e": [1.34, 1.63], "species'_gain_of_bader_electrons_with_the_hole": 0.19, "correction_for_the_hole's_images_already_included_eV": 2.55}}, {"line": "C 1s", "atom": "C2", "which_is": "C in GaMe3, bonded to 3 H and Ga, and to Zr of the surface", "atoms_like_it_with_itself": 1, "bond_lengths_ang": {"H": [1.09, 1.1, 1.1], "Ga": [2.01], "surface Zr": [2.9]}, "height_over_the_clean_face's_outermost_heavy_atom_ang": 1.5, "binding_energy_eV": {"r²SCAN": 288.54, "HSE06": 288.58, "PBEsol": 288.61}, "shifts": [{"from": "free GaMe3's C bonded to 3 H and Ga", "eV": {"r²SCAN": -1.04, "HSE06": -1.02, "PBEsol": -1.06}, "initial-state_part_in_r²SCAN_eV": 0.34, "final-state_part_in_r²SCAN_eV": -1.38}], "in_r²SCAN": {"bader_charge_without_and_with_the_hole_e": [-0.55, -1.29], "species'_gain_of_bader_electrons_with_the_hole": 0.15, "correction_for_the_hole's_images_already_included_eV": 2.55}}, {"line": "C 1s", "atom": "C3", "which_is": "C in GaMe3, bonded to 3 H and Ga", "atoms_like_it_with_itself": 2, "bond_lengths_ang": {"H": [1.09, 1.1, 1.1], "Ga": [2.0]}, "height_over_the_clean_face's_outermost_heavy_atom_ang": 2.0, "binding_energy_eV": {"r²SCAN": 288.53, "HSE06": 288.57, "PBEsol": 288.62}, "shifts": [{"from": "free GaMe3's C bonded to 3 H and Ga", "eV": {"r²SCAN": -1.04, "HSE06": -1.02, "PBEsol": -1.06}, "initial-state_part_in_r²SCAN_eV": 0.26, "final-state_part_in_r²SCAN_eV": -1.3}], "in_r²SCAN": {"bader_charge_without_and_with_the_hole_e": [-0.46, -1.25], "species'_gain_of_bader_electrons_with_the_hole": 0.15, "range_of_the_like_atoms'_initial-state_shifts_from_this_one_eV": [0.0, 0.1], "correction_for_the_hole's_images_already_included_eV": 2.64}}, {"line": "Zr 3d5/2", "atom": "Zr4", "which_is": "surface Zr bonded to 6 O, and to C of the species", "atoms_like_it_with_itself": 1, "bond_lengths_ang": {"O": [2.05, 2.11, 2.13, 2.14, 2.14, 2.19], "species C": [2.9]}, "height_over_the_clean_face's_outermost_heavy_atom_ang": -1.4, "binding_energy_eV": {"r²SCAN": 186.92, "HSE06": 186.98, "PBEsol": 186.58}, "shifts": [{"from": "the substrate's own line", "eV": {"r²SCAN": 0.18, "HSE06": 0.22, "PBEsol": 0.16}, "initial-state_part_in_r²SCAN_eV": 0.17, "final-state_part_in_r²SCAN_eV": 0.01}], "in_r²SCAN": {"bader_charge_without_and_with_the_hole_e": [2.64, 2.67], "correction_for_the_hole's_images_already_included_eV": 2.2}}, {"line": "O 1s", "atom": "O5", "which_is": "surface O bonded to 3 Zr, and to Ga of the species", "atoms_like_it_with_itself": 1, "bond_lengths_ang": {"Zr": [2.19, 2.25, 2.3], "species Ga": [2.01]}, "height_over_the_clean_face's_outermost_heavy_atom_ang": -0.6, "binding_energy_eV": {"r²SCAN": 535.26, "HSE06": 535.3, "PBEsol": 535.42}, "shifts": [{"from": "the substrate's own line", "eV": {"r²SCAN": 0.12, "HSE06": 0.12, "PBEsol": 0.08}, "initial-state_part_in_r²SCAN_eV": 0.01, "final-state_part_in_r²SCAN_eV": 0.11}], "in_r²SCAN": {"bader_charge_without_and_with_the_hole_e": [-1.38, -0.86], "correction_for_the_hole's_images_already_included_eV": 2.31}}], "agreement_of_the_functionals": {"shifts_whose_sign_they_agree_on": 4, "shifts_whose_sign_they_disagree_on": 0, "other_shifts_within_0.1_eV_of_zero_in_one_or_more": 1, "their_mean_span": "0.05 eV, or 6% of the shifts' mean size"}, "clean_face's_top_atoms'_binding_energies_in_r²SCAN_eV": ["O bonded to 2 Zr, 0.0 Å deep: 534.21", "Zr bonded to 6 O, 1.4 Å deep: 186.75", "O bonded to 3 Zr, 0.4 Å deep: 534.88", "Zr bonded to 7 O, 1.4 Å deep: 186.50", "O bonded to 4 Zr, 2.1 Å deep: 535.05", "O bonded to 3 Zr, 0.9 Å deep: 534.73", "O bonded to 3 Zr, 2.5 Å deep: 534.99"], "structure": {"about": "In Å, with z along the outward normal. The atoms with lines are numbered, and the rest of the species and the slab's nearest atoms follow.", "cell_ang": [[11.97, 0.0, 0.0], [-4.981, 11.115, 0.0], [0.0, 0.0, 22.0]], "atoms": ["Ga1 0.00 0.00 0.00", "C2 -2.00 0.06 0.08", "C3 0.80 1.72 0.61", "Zr4 -1.77 0.38 -2.80", "O5 0.23 -0.05 -1.99", "H -2.49 0.98 -0.25", "H -2.19 0.04 1.16", "H -2.54 -0.81 -0.32", "C 0.94 -1.68 0.46", "H 0.43 -2.60 0.14", "H 1.04 -1.77 1.54", "H 1.96 -1.66 0.06", "H 1.87 1.65 0.79", "H 0.59 2.65 0.06", "H 0.30 1.90 1.57", "O -3.72 -0.18 -2.53", "O -0.54 1.94 -3.52", "O -1.30 -1.64 -3.32", "O -2.13 0.29 -4.91", "O -2.90 2.17 -2.55", "Zr 0.76 -2.16 -2.55", "Zr 1.40 1.91 -2.28", "O 0.21 3.81 -1.90", "O -3.44 -2.70 -1.42", "O -0.47 -3.71 -1.88", "O 2.94 0.98 -1.43", "O 2.78 -1.54 -2.56", "O 2.29 1.11 -3.91", "O 1.99 -3.89 -2.36", "O 2.66 3.56 -2.34", "Zr -4.98 -1.85 -2.34", "Zr -0.97 -1.56 -5.44", "Zr -4.93 1.59 -2.60", "Zr -0.81 1.90 -5.70", "Zr -1.67 3.85 -2.86", "O 0.31 0.03 -5.62", "O 0.79 -2.46 -4.55"]}, "run_times": ["the ground state of a slab in VASP, in PBEsol and then r²SCAN and then HSE06, with its answer to a field (121 atoms): 3,270 s on 16 vCPUs (AMD EPYC).", "a core hole of a slab in VASP, in PBEsol and then r²SCAN and then HSE06, 5 runs (121 atoms): 1,633 to 2,347 s each on 16 vCPUs (AMD EPYC, Intel Xeon)."]}